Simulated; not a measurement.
{"material": "amorphous Lu₁O₁.₂₉N₀.₁₄ on monolayer MoS₂", "family": "amorphous insulators on monolayer channels", "design": {"channel": "MoS2", "host": "Lu", "guest": null, "share": 0.3, "nitrogen": 0.1}, "what": "band alignment of amorphous Lu₁O₁.₂₉N₀.₁₄ and monolayer MoS₂, as the mean of 16 stacks", "method": "A stack is periodic, with one perfect trigonal prismatic sheet of 12 formula units between the two faces of a film of the insulator. The film was melted and quenched alone by the learned potential PET-MAD, with every mass set to 25 u, and four hydrogens on each face, which extra anions balance (two H₂O in an oxide). Restraints kept it within 21 Å, the anions apart, and each hydrogen on an anion near its face. That potential, with D3's dispersion, laid the sheet on the film and set the stack's height. Then r²SCAN+rVV10 relaxed its atoms for up to about eight steps at Γ, and r²SCAN at one other k-point lined up the sheet and the film's middle by the potentials at their atoms. The insulator's edges are medians over 6 cells of the glass alone, which PET-MAD quenched and r²SCAN relaxed. They are from PBE0 with 1/ε∞ of exact exchange, in one snapshot of PET-MAD's zero-point and 300 K vibrations. The sheet is cut from the 2H crystal, as r²SCAN+rVV10 relaxes that. Its edges are the free sheet's in HSE06, each moved as spin–orbit coupling moves r²SCAN's. The code is our DFT code, but for the crystal, the spin–orbit shifts and the glass's ε∞, which are VASP's. The optical permittivity is from r²SCAN in VASP.", "check_against_measurements": {"summary": "This method failed its check, against 20 barriers for holes by photoemission on MoS₂ and WS₂ of one or more layers. A change of insulator was 1.31 eV off (root mean square), where 0.5 was allowed and predicting no change gives 1.28. The values were 1.0 eV off, and the worst, one each of TiO₂ and ZnO, 2.5 eV. Three changes of channel on silica were 0.95 eV off, against 0.57. Six conduction edges by internal photoemission were from 0.4 eV too low to 1.4 eV too high. These figures are from before hydrogen was tethered to the anions in the melt. The channel's gap, which the barrier for electrons subtracts, is unchecked, as are the density, the permittivity and the bonds.", "properties": {}}, "caveats": ["The barriers rest on the dipoles of the film's faces, which the potential and the assumed amount of hydrogen set, and the standard errors leave that out. The potential feels no long-range field, and nothing keeps a film unpolarised. So a stack's barriers are for the film's middle, between faces whose own can differ by 2 eV. An insulator that is grown on a sheet may meet it quite differently, and its screening of the sheet's gap isn't included.", "A stack has a gap if r²SCAN gives it over 0.3 eV at its one k-point. The others are averaged in, and the mean is unsound if they are the majority.", "By our own rule, a cell is partly crystallised if its cations' strongest Bragg peak is over half a perfect crystal's. Glassy ones have 0.15 to 0.4 of it, and some lie between.", "The hybrid's gaps of these glasses can miss those of real films by about 2 eV either way. Silica's is 9.9 eV against a measured 8.9 (Afanas'ev and Stesmans, 2000).", "The quick quench leaves defects in some films, such as molecules of water, or silicon with under four anions."], "percent_of_stacks_with_a_gap": 25.0, "channel_gap_ev": 2.088, "values": {"electron_barrier_ev": null, "hole_barrier_ev": null, "insulator_gap_ev": 4.17, "density_g_cm3": 9.462, "optical_permittivity": 3.978}, "standard_errors_of_sampling": {"electron_barrier_ev": 0.157, "hole_barrier_ev": 0.111, "insulator_gap_ev": 0.186, "density_g_cm3": 0.077, "optical_permittivity": 0.025}, "standard_deviation_between_stacks_ev": 0.232, "with_the_glass_edges_from": {"r2scan": {"electron_barrier_ev": null, "hole_barrier_ev": null}, "hse06": {"electron_barrier_ev": null, "hole_barrier_ev": null}, "dielectric_dependent_pbe0_at_rest": {"electron_barrier_ev": null, "hole_barrier_ev": null}}, "partly_crystallised_but_counted_with_the_rest": {"stacks": "4 of 16", "cells_of_the_glass": "2 of 6"}, "estimate_for_four_sheets": {"how": "No such stack was calculated. Four free sheets' edges are placed by the potentials at their outermost sheet's atoms, in the monolayer's line-up. They are from a 6×6 k-mesh, which can widen the gap by about 0.1 eV.", "electron_barrier_ev": null, "hole_barrier_ev": null, "channel_gap_ev": 1.541}, "definitions": "The barrier for holes is the channel's valence edge less the insulator's, and that for electrons is the insulator's conduction edge less the channel's. By our own rule, the glass's valence edge passes over one filled level for every 20 anions, which in oxides usually puts it 0.2 to 0.7 eV under the highest, and with nitrogen can put it further. Its conduction edge passes over up to as many empty levels that are spread over fewer than ten atoms.", "notes_on_the_results": {"why_null": "Most of this design's stacks have no gap, so charge can cross their interfaces and pin the line-up. The mean barriers are left null, as are those of each stack with no gap."}, "run_times": ["r²SCAN and HSE06 on the channel in our DFT code, 2 runs (3 to 12 atoms): 8 to 30 s each on 16 vCPUs (AMD EPYC, Intel Xeon).", "melt, quench and vibrations of the glass with PET-MAD, 6 runs (102 atoms): 1,807 to 3,813 s each on 4 vCPUs (AMD EPYC).", "r²SCAN relaxation of the glass in our DFT code, 6 runs (102 atoms): 217 to 695 s each on 16 vCPUs (AMD EPYC).", "levels of the glass in our DFT code, once with HSE06 and twice with dielectric-dependent PBE0, 6 runs (102 atoms): 584 to 1,230 s each on 16 vCPUs (AMD EPYC, Intel Xeon).", "melt and quench of the film with PET-MAD, 16 runs (121 atoms): 1,687 to 3,472 s each on 4 vCPUs (AMD EPYC).", "relaxation of the sheet on the film with PET-MAD and D3, 16 runs (157 atoms): 213 to 610 s each on 4 vCPUs (AMD EPYC, Intel Xeon).", "r²SCAN+rVV10 relaxation of the stack in our DFT code, 16 runs (157 atoms): 114 to 270 s each on 16 vCPUs (AMD EPYC, Intel Xeon)."]}